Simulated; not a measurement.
{"formula": "Ca3Ag3Au", "space_group": "R-3", "property": "Mössbauer parameters", "of": {"nucleus": "197Au"}, "method": {"name": "r²SCAN", "program": "dft", "known_error": "Those of linear gold(I) were 11 to 38% too small, and those of square-planar gold(III) up to 1.9 mm/s off, most of all where the measured one is near zero."}, "notes": ["Spin–orbit coupling is left out, which can move the gradients at and beside Au. In our tests it moved some heavy elements' by next to nothing, and Bi's in Bi₂Se₃ by over half.", "The line was fitted to shifts from −1.47 to +2.45 mm/s, so one outside that range may be further off."], "values": {"sites": {"Au1": {"isomer_shift_mm_per_s": null, "quadrupole_splitting_mm_per_s": -2.41, "Vzz_1e21_V_per_m2": -22.8, "asymmetry": 0, "Vzz_axis": "along c (towards a neighbouring Au)"}, "Au2": {"isomer_shift_mm_per_s": null, "quadrupole_splitting_mm_per_s": -2.25, "Vzz_1e21_V_per_m2": -21.2, "asymmetry": 0, "Vzz_axis": "along c (towards a neighbouring Au)"}}}, "structure": {"cell": {"a": 13.967, "c": 6.036}, "sites": [["Ca", "18f", 0.0464, 0.2042, 0.2408], ["Ag", "18f", 0.0474, 0.4387, 0.3944], ["Au", "3a", 0, 0, 0], ["Au", "3b", 0, 0, 0.5]], "relaxed_in": "r²SCAN", "starting_structure": "a calculated one, made by putting other elements into a structure from the Materials Project or the Crystallography Open Database and relaxing it with the learned potential PET-OMat"}, "ground_state": {"method": "r²SCAN", "program": "dft", "energy_above_hull_meV_per_atom": 42, "magnetic_order": "none"}, "notes_on_the_results": {"notes": ["The parameters are for atoms at rest. Velocities are for the γ ray of 77.3 keV. The splitting has the sign of eQVzz, for the ground level's tabulated quadrupole moment Q of +547 mb (Stone, IAEA, INDC(NDS)-0833, 2021). A site's number counts its element's sites in the structure's order.", "At Au1 the isomer shift comes out as +7.69 mm/s.", "At Au2 the isomer shift comes out as +6.82 mm/s.", "By Löwdin's projections in the DFT code, Au1's d orbitals hold 9.69 electrons, and dxy + dx²−y² − (dxz + dyz)/2 − dz² is 0.00, with z along the axis of Vzz; Au2's d orbitals hold 9.71 electrons, and dxy + dx²−y² − (dxz + dyz)/2 − dz² is 0.00, with z along the axis of Vzz. These counts move charge from anions to cations, so they compare only between sites with like neighbours, and to about 0.03 electron. A positive imbalance makes Vzz more positive, but uneven p orbitals, which aren't counted, often outweigh it.", "The isomer shift is against a source in Pt, from the density at the nucleus by a straight line that is fitted to the measured shifts of 12 sites. It misses those by nearly a fifth of their range, so the shift isn't given as a value."]}, "run_times": {"this_property": ["r²SCAN single point with electric field gradients (14 atoms, 625 k-points): 1.9 min on 4 vCPUs (Intel Xeon).", "r²SCAN single point with electric field gradients on a coarser k-mesh as a check (14 atoms, 288 k-points): 2.2 min on 4 vCPUs (Intel Xeon).", "r²SCAN single point (14 atoms, 288 k-points): 17 s on 16 vCPUs (AMD EPYC).", "Together these used 21 vCPU-minutes."]}}